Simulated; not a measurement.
{"formula": "La4CuGe3", "space_group": "Pmm2", "property": "magnetic ground state among collinear orders", "method": {"name": "r²SCAN", "program": "dft", "known_error": "On metals with no moment on V to Ni or in an f shell in our tests, it told rightly whether a magnet has a net moment or is an antiferromagnet in 4 of 7, gave moments to 7 of 18 that have no magnetic order, and made weak magnets' moments several times too large. Its competing phases and elements may have used any of our builds. Put on one zero, their energies agreed within 0.13 meV per atom in nine of ten, but about one magnetic run in fifty ended in another state."}, "notes": ["The moments are spins alone, and a site's is that within a sphere whose radius is about 0.4 of its atom's shortest bond.", "A label such as La1 counts that element's sites, in the structure's order.", "The polarisation is averaged over about 0.1 eV.", "r²SCAN can give a metal moments that are too large, or that the real one lacks, and can choose the wrong order."], "caution": "Some of these results are doubtful; see the notes after them.", "structure": {"cell": {"a": 4.2, "b": 4.465, "c": 11.462}, "sites": [["La", "1a", 0, 0, 0], ["La", "1b", 0, 0.5, 0.4975], ["La", "1c", 0.5, 0, 0.7168], ["La", "1d", 0.5, 0.5, 0.2191], ["Cu", "1a", 0, 0, 0.3037], ["Ge", "1b", 0, 0.5, 0.7839], ["Ge", "1c", 0.5, 0, 0.4283], ["Ge", "1d", 0.5, 0.5, 0.9318]], "relaxed_in": "r²SCAN", "starting_structure": "a calculated one from the Alexandria database"}, "values": {"magnetic_order": "ferrimagnetic", "kind_of_order_is_decided_in_this_method": false, "net_moment_μB_per_formula_unit": 0.07, "magnetisation_T": 0.004, "site_moments_μB": {"La1": -0.17, "La2": 0.18, "La3": 0.13, "La4": -0.1}, "spin_polarisation_at_fermi_level_percent": 29, "list_of_orders": [{"order": "the ground state's order (spins opposed in all of the La1–La2 pairs at 6.12 Å and all at 6.18 Å)", "energy_meV_per_magnetic_atom": 0}, {"order": "spins opposed in none of the La1–La2 pairs at 6.12 Å and all at 6.18 Å (0.2 μB on only half of the La)", "energy_meV_per_magnetic_atom": 1.5}, {"order": "another order (0.2 μB on only half of the La)", "energy_meV_per_magnetic_atom": 7.9}, {"order": "no moments", "energy_meV_per_magnetic_atom": 27}]}, "ground_state": {"method": "r²SCAN", "program": "dft", "energy_above_hull_meV_per_atom": 121}, "notes_on_the_results": {"notes": ["Another order lies about as low in the rougher runs, and the net moment is small, so the kind of order isn't decided.", "By their coarse meshes of k-points, the list's energies can be several meV off.", "Spins are opposed in all of the La2–La4 pairs at 3.82 Å and in all of the La1–La3 pairs at 3.87 Å.", "This is the lowest state found from 11 collinear starts. The list's distances and energies, per La, are from rougher runs with fewer k-points, on the structure relaxed from parallel spins. Some spins of a parallel start turned over by themselves, so there is no relaxed parallel state to compare with."]}}